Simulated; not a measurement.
{"material": "amorphous SiO₂/largely crystalline HfO₂ with an oxide layer of 50% Nb and 50% Sc, at 10.9×10¹⁴ cations/cm²", "family": "thinner and thicker dipole layers between amorphous silica and largely crystalline hafnia", "design": {"dopant": "Nb", "codopant": "Sc", "share": 50, "cations": 12}, "added_cations_1e14_per_cm2": {"Nb": 5.44, "Sc": 5.44}, "method": "Learned potentials made this structure. NEP89 quenched the two films, and PET-MAD relaxed them, and then, with every mass set to 25 u, melted the middle of the stack at 5000 K, held it at 3200 K for 4.5 ps, cooled it to 1400 K in 9 ps and then to 100 K, and relaxed it. r²SCAN at 500 eV (PAW, Γ point, dipole correction) then relaxed it for up to 12 steps, towards 0.12 eV/Å. Atoms tagged 0 stayed where the potentials put them, and those tagged 2 moved as one body. The undoped stacks' and crystalline oxides' values were calculated beforehand in the DFT code, with the same PAW files. A threshold shift is the vacuum step of a blank, which is the same stack with a layer of HfO₂, less this stack's. The blank's layer has as many cations as this one. What HSE06 adds to the blank is taken from a blank with eight. No cell was tested for whether bonds still join the silica to the hafnia.", "check_against_measurements": "At this dose the method failed its check. With La, Al and Y, mean shifts from the blank were 0.37 V off, where predicting no shift gives 0.29, though the three came out in the measured order. From the stack with no layer, which wasn't the check's zero, they were 0.20 V off. The measured values were interpolated or scaled from other doses, and the other elements and quantities are unchecked at this one. No measured shift was compared for Nb. Measured with Sc alone, in other stacks: −0.05 V for a whole film of its oxide, with fixed charge taken out (Adachi et al., ECS Transactions 11(4), 157, 2007).", "limits": "There is no silicon channel, gate metal or fixed charge, and the layer was put at the interface by hand. The potentials have no explicit long-range electrostatics. PET-MAD's energies favour large dipoles more than r²SCAN's do, so it probably exaggerates differences between layers. The slab's free faces can set its gap. The melt's height is fixed by an assumed volume for each oxide, which the added thickness mostly repeats.", "note": "This is one small glass. Its step scatters from glass to glass by 0.6 to 1.2 V, depending on the layer, so only the mean of many is a prediction. A state's shares are as the DFT code divides it among the atoms, and another division would give other shares.", "zero_of_the_shifts": "The blank only adds HfO₂ to HfO₂, which should shift nothing, yet its vacuum step lies 0.41 ± 0.05 V from that of the stack with no layer, for an unknown cause. So the zero of these shifts is unsure by about that much, and those from the blank were mostly more negative than the measured ones. This layer's mean shift is negative from the blank and positive from the stack with no layer, so the calculation doesn't show which way it moves a threshold.", "threshold_shift_of_all_cells_V": {"mean": -0.199, "standard_error": 0.065, "cells": 128, "mean_from_the_stack_with_no_layer": 0.211}, "r2SCAN": {"vacuum_step_hafnia_less_silica_eV": -0.683, "slab_gap_eV": 2.705, "highest_filled_state_shares": {"O": 0.96, "Si": 0.0, "Hf": 0.04, "Nb": 0.0, "Sc": 0.0}, "lowest_empty_state_shares": {"O": 0.33, "Si": 0.01, "Hf": 0.01, "Nb": 0.63, "Sc": 0.01}, "threshold_shift_V": -0.77, "largest_force_left_eV_per_angstrom": 0.353, "dopants": {"Nb": {"effective_coordination_number": 4.43, "oxygen_bond_angstrom": 1.902, "share_of_its_oxygens_on_Si": 0.24, "share_of_its_oxygens_on_Hf": 0.56}, "Sc": {"effective_coordination_number": 4.81, "oxygen_bond_angstrom": 2.068, "share_of_its_oxygens_on_Si": 0.3, "share_of_its_oxygens_on_Hf": 0.63}}, "Si_O_Si_bridges": 41, "oxygens_on_one_Si": 14, "O_O_bonds": 0}, "structure_from_the_learned_potentials": {"cell_angstrom": [10.5, 10.5, 31.0], "elements": "O Si O Si O O Si Si O Si O Si O O O O Si O O O O Si Si O O O Si O O O O O Si O O O O Si O O O O Si O O Si Si Si O O O Si O O Si O O O O O O Si Si O O O O O Si Si Si Si O O O O O Hf O Hf O Hf O O O O Hf O O O Hf O O O Hf Hf O O O O O Hf O O O Hf O O O O O Hf Hf Hf Hf Hf Hf O O Hf O O O O Hf Hf O Hf O O Hf O Hf O O O O Hf Hf Hf O O O O O O O O O O Nb O Nb O O O O Sc O O Nb Sc Sc Sc O O Sc O O O Nb O Nb O O O O Nb Sc O", "tags": "110001111000001110101000011001101010100010010100000011001001111111111100121211121111221212211211111221221222122112122122212212122222111122121211111111111111111111111111111111111111", "positions_angstrom": [[9.038, 1.387, 16.884], [8.117, 4.714, 11.599], [5.775, 4.204, 5.76], [0.482, 7.724, 6.403], [7.397, 4.171, 7.77], [2.693, 3.452, 10.114], [5.913, 0.813, 10.363], [0.056, 1.182, 16.29], [7.385, 4.146, 12.973], [7.151, 4.893, 6.323], [1.87, 5.605, 8.638], [2.647, 4.184, 8.649], [4.549, 8.046, 6.661], [10.038, 4.964, 7.634], [0.785, 2.35, 11.626], [7.111, 5.143, 10.426], [6.345, 6.511, 10.039], [0.224, 9.252, 5.858], [7.48, 7.679, 9.981], [6.677, 8.81, 7.774], [6.586, 2.218, 9.779], [1.114, 0.074, 6.311], [10.056, 5.0, 6.003], [2.691, 8.866, 8.564], [0.391, 0.531, 7.679], [2.377, 9.202, 13.57], [2.132, 8.234, 12.282], [0.072, 7.45, 7.978], [1.223, 1.496, 5.53], [10.408, 5.976, 10.219], [8.836, 1.586, 12.487], [8.544, 4.627, 5.499], [3.034, 9.999, 9.732], [0.797, 4.043, 5.523], [9.699, 4.909, 14.844], [3.434, 2.932, 5.814], [7.022, 10.196, 10.097], [5.918, 7.465, 7.292], [4.088, 4.281, 7.913], [10.306, 6.548, 5.521], [7.351, 3.36, 15.452], [8.363, 1.619, 7.864], [0.286, 5.98, 8.659], [0.757, 5.028, 12.703], [2.669, 10.062, 6.364], [4.16, 3.498, 13.99], [9.507, 0.617, 8.487], [7.537, 9.067, 9.119], [5.611, 6.534, 8.584], [2.092, 7.518, 6.351], [8.942, 9.605, 8.591], [4.738, 3.371, 6.717], [9.088, 3.617, 10.934], [9.737, 1.197, 9.969], [7.131, 2.637, 8.254], [1.788, 3.089, 7.776], [8.917, 6.002, 12.252], [5.706, 2.26, 7.487], [6.842, 6.506, 6.355], [8.221, 5.292, 16.848], [4.549, 0.145, 9.709], [9.702, 2.131, 11.271], [4.302, 6.09, 12.414], [5.243, 6.638, 11.222], [2.8, 9.16, 11.11], [3.197, 1.501, 11.931], [5.818, 0.914, 11.974], [2.068, 0.812, 9.744], [2.19, 2.051, 10.824], [0.005, 6.198, 11.837], [1.808, 2.898, 6.139], [3.081, 8.616, 6.999], [0.563, 1.676, 20.019], [2.022, 9.112, 25.497], [5.851, 9.149, 16.67], [5.522, 9.11, 25.493], [1.857, 8.883, 17.683], [7.945, 3.187, 17.487], [3.75, 0.384, 15.397], [3.773, 2.712, 25.059], [0.152, 2.203, 14.981], [4.574, 6.842, 21.038], [8.562, 3.093, 21.518], [8.967, 5.726, 21.828], [3.775, 4.182, 23.668], [7.275, 4.181, 23.678], [4.219, 2.116, 21.477], [2.031, 6.669, 25.442], [5.981, 2.94, 20.992], [0.272, 4.185, 23.681], [7.272, 2.708, 25.064], [5.978, 3.781, 17.88], [8.205, 1.915, 19.261], [9.022, 6.668, 25.449], [2.358, 4.827, 19.688], [0.224, 6.573, 21.372], [6.595, 6.514, 20.058], [6.468, 1.227, 17.288], [5.39, 5.232, 21.91], [2.026, 3.861, 25.489], [7.276, 1.456, 23.478], [10.492, 5.506, 16.901], [3.781, 6.71, 23.483], [0.265, 1.459, 23.483], [0.414, 4.828, 20.282], [5.525, 5.299, 23.966], [0.27, 9.43, 23.684], [7.275, 6.708, 23.487], [8.068, 4.509, 19.312], [3.771, 9.43, 23.677], [9.02, 3.859, 25.497], [7.366, 1.414, 21.253], [9.749, 3.228, 19.912], [3.774, 7.961, 25.07], [10.326, 8.521, 17.571], [0.272, 7.964, 25.077], [9.022, 5.3, 23.973], [3.861, 0.916, 19.887], [5.524, 1.416, 25.429], [7.273, 7.96, 25.073], [3.771, 1.455, 23.478], [9.925, 10.109, 18.963], [7.275, 9.428, 23.679], [5.524, 6.666, 25.443], [3.253, 7.429, 17.853], [0.271, 2.712, 25.067], [5.251, 8.448, 21.744], [5.524, 0.044, 23.96], [0.275, 6.711, 23.492], [9.02, 9.111, 25.501], [2.021, 0.047, 23.966], [5.52, 3.858, 25.49], [7.228, 4.826, 21.134], [6.946, 10.309, 19.876], [9.989, 3.651, 17.868], [7.097, 0.537, 14.716], [2.021, 1.42, 25.434], [9.021, 0.048, 23.967], [7.996, 0.035, 18.216], [2.026, 5.301, 23.967], [2.73, 3.159, 20.69], [9.019, 1.417, 25.44], [1.785, 10.461, 21.728], [2.332, 6.2, 21.265], [1.503, 4.67, 15.704], [3.479, 8.026, 15.889], [4.368, 4.483, 12.693], [4.091, 5.678, 19.169], [2.599, 3.082, 13.917], [0.583, 7.703, 12.114], [0.178, 10.338, 20.853], [3.058, 3.518, 18.1], [7.868, 5.032, 14.798], [7.034, 6.709, 14.972], [2.869, 6.776, 12.178], [4.406, 4.186, 15.461], [4.074, 8.245, 19.439], [2.186, 9.564, 15.604], [1.802, 5.992, 18.008], [4.978, 6.411, 16.949], [4.492, 4.558, 17.326], [7.809, 6.606, 18.456], [5.075, 9.757, 20.335], [2.305, 1.758, 18.891], [5.071, 2.169, 14.008], [8.224, 8.597, 17.683], [4.095, 0.376, 13.167], [1.366, 1.387, 17.22], [4.733, 6.64, 13.856], [9.827, 6.742, 18.572], [0.914, 3.803, 14.238], [0.156, 10.075, 15.936], [5.676, 0.295, 15.827], [5.295, 9.255, 14.129], [0.146, 8.41, 20.791], [9.076, 0.22, 21.774], [5.546, 0.561, 21.887], [5.325, 7.756, 15.207], [7.101, 1.92, 13.313], [0.077, 7.283, 16.068]]}, "structure_after_r2SCAN": {"cell_angstrom": [10.5, 10.5, 31.0], "elements": "O Si O Si O O Si Si O Si O Si O O O O Si O O O O Si Si O O O Si O O O O O Si O O O O Si O O O O Si O O Si Si Si O O O Si O O Si O O O O O O Si Si O O O O O Si Si Si Si O O O O O Hf O Hf O Hf O O O O Hf O O O Hf O O O Hf Hf O O O O O Hf O O O Hf O O O O O Hf Hf Hf Hf Hf Hf O O Hf O O O O Hf Hf O Hf O O Hf O Hf O O O O Hf Hf Hf O O O O O O O O O O Nb O Nb O O O O Sc O O Nb Sc Sc Sc O O Sc O O O Nb O Nb O O O O Nb Sc O", "tags": "110001111000001110101000011001101010100010010100000011001001111111111100121211121111221212211211111221221222122112122122212212122222111122121211111111111111111111111111111111111111", "positions_angstrom": [[9.22, 2.215, 16.843], [8.158, 4.772, 11.614], [5.775, 4.204, 5.76], [0.482, 7.724, 6.403], [7.397, 4.171, 7.77], [2.732, 3.484, 10.106], [5.926, 0.842, 10.371], [0.239, 1.873, 16.288], [7.531, 4.256, 13.03], [7.151, 4.893, 6.323], [1.87, 5.605, 8.638], [2.647, 4.184, 8.649], [4.549, 8.046, 6.661], [10.038, 4.964, 7.634], [0.792, 2.427, 11.547], [7.081, 5.194, 10.501], [6.343, 6.549, 10.036], [0.224, 9.252, 5.858], [7.519, 7.671, 9.957], [6.677, 8.81, 7.774], [6.614, 2.234, 9.775], [1.114, 0.074, 6.311], [10.056, 5.0, 6.003], [2.691, 8.866, 8.564], [0.391, 0.531, 7.679], [2.374, 9.41, 13.49], [2.164, 8.354, 12.279], [0.072, 7.45, 7.978], [1.223, 1.496, 5.53], [10.357, 6.052, 10.197], [8.864, 1.614, 12.433], [8.544, 4.627, 5.499], [3.06, 10.032, 9.709], [0.797, 4.043, 5.523], [10.015, 5.578, 14.794], [3.434, 2.932, 5.814], [6.998, 10.18, 10.111], [5.918, 7.465, 7.292], [4.088, 4.281, 7.913], [10.306, 6.548, 5.521], [7.561, 4.166, 15.548], [8.363, 1.619, 7.864], [0.286, 5.98, 8.659], [0.852, 5.166, 12.565], [2.669, 10.062, 6.364], [4.356, 3.756, 14.062], [9.507, 0.617, 8.487], [7.537, 9.067, 9.119], [5.611, 6.534, 8.584], [2.092, 7.518, 6.351], [8.942, 9.605, 8.591], [4.738, 3.371, 6.717], [9.106, 3.688, 10.902], [9.734, 1.231, 9.946], [7.131, 2.637, 8.254], [1.788, 3.089, 7.776], [8.956, 6.098, 12.274], [5.706, 2.26, 7.487], [6.842, 6.506, 6.355], [8.603, 6.155, 16.745], [4.564, 0.197, 9.683], [9.723, 2.191, 11.232], [4.39, 6.276, 12.436], [5.202, 6.806, 11.147], [2.868, 9.176, 11.068], [3.186, 1.642, 11.976], [5.8, 1.017, 11.966], [2.091, 0.836, 9.761], [2.206, 2.1, 10.821], [0.034, 6.332, 11.784], [1.808, 2.898, 6.139], [3.081, 8.616, 6.999], [0.792, 2.534, 19.986], [2.264, 10.11, 25.355], [5.797, 9.445, 16.637], [5.765, 10.108, 25.351], [2.226, 9.541, 17.653], [8.293, 4.114, 17.477], [3.741, 0.611, 15.328], [4.016, 3.711, 24.917], [0.252, 2.79, 14.893], [4.719, 7.777, 21.0], [8.782, 4.005, 21.445], [9.201, 6.662, 21.683], [4.018, 5.18, 23.526], [7.517, 5.179, 23.535], [4.465, 2.97, 21.331], [2.274, 7.667, 25.3], [6.203, 3.847, 20.882], [0.514, 5.183, 23.538], [7.514, 3.706, 24.922], [6.247, 4.29, 17.907], [8.46, 2.773, 19.178], [9.264, 7.666, 25.306], [2.629, 5.648, 19.622], [0.424, 7.466, 21.111], [6.884, 7.388, 19.92], [6.406, 1.462, 17.322], [5.627, 6.185, 21.783], [2.268, 4.859, 25.347], [7.519, 2.454, 23.336], [10.844, 6.278, 16.788], [4.023, 7.708, 23.341], [0.507, 2.457, 23.34], [0.723, 5.617, 20.304], [5.768, 6.297, 23.823], [0.512, 10.429, 23.541], [7.518, 7.707, 23.344], [8.335, 5.366, 19.229], [4.013, 10.428, 23.534], [9.263, 4.858, 25.355], [7.599, 2.32, 21.135], [10.011, 4.093, 19.906], [4.016, 8.959, 24.928], [10.694, 9.304, 17.911], [0.514, 8.962, 24.935], [9.265, 6.298, 23.831], [4.136, 1.764, 19.736], [5.766, 2.414, 25.287], [7.515, 8.959, 24.931], [4.014, 2.453, 23.335], [10.203, 11.034, 18.926], [7.517, 10.426, 23.537], [5.766, 7.664, 25.301], [3.66, 8.102, 17.767], [0.513, 3.71, 24.925], [5.507, 9.358, 21.63], [5.766, 1.042, 23.818], [0.517, 7.709, 23.349], [9.263, 10.11, 25.359], [2.263, 1.046, 23.824], [5.762, 4.856, 25.348], [7.45, 5.737, 21.033], [7.28, 11.146, 19.852], [10.335, 4.526, 17.858], [7.23, 0.889, 14.828], [2.263, 2.418, 25.292], [9.263, 1.046, 23.825], [8.249, 0.84, 18.156], [2.268, 6.299, 23.825], [2.936, 3.957, 20.594], [9.261, 2.415, 25.298], [2.118, 11.429, 21.619], [2.561, 7.113, 21.144], [1.8, 5.361, 15.616], [3.572, 8.294, 15.716], [4.539, 4.68, 12.712], [4.379, 6.457, 19.1], [2.774, 3.423, 14.022], [0.618, 7.826, 12.055], [0.473, 11.257, 20.835], [3.279, 4.281, 18.055], [8.168, 5.613, 14.623], [7.265, 7.222, 14.774], [2.913, 6.905, 12.337], [4.669, 4.542, 15.462], [4.371, 9.065, 19.343], [2.083, 9.746, 15.546], [2.084, 6.76, 17.947], [5.316, 6.892, 16.838], [4.805, 5.107, 17.269], [8.101, 7.444, 18.381], [5.373, 10.617, 20.171], [2.524, 2.552, 18.819], [5.213, 2.394, 14.099], [8.565, 9.392, 17.718], [4.042, 0.501, 13.219], [1.519, 2.243, 17.177], [4.965, 6.911, 13.778], [10.129, 7.538, 18.796], [1.159, 4.316, 14.27], [0.336, 10.764, 16.069], [5.7, 0.651, 15.806], [5.457, 9.634, 14.053], [0.598, 9.347, 20.527], [9.322, 1.139, 21.663], [5.787, 1.451, 21.741], [5.461, 8.119, 15.1], [7.147, 2.029, 13.23], [0.442, 8.158, 16.204]]}, "run_times": ["melt and quench of 2 cells with the learned potential PET-MAD, 64 runs (180 atoms): 2,268 to 5,567 s each on 4 vCPUs (AMD EPYC, Intel Xeon).", "r²SCAN relaxation, 128 runs (180 atoms): 93 to 1,139 s each on 16 vCPUs (AMD EPYC, Intel Xeon).", "HSE06 single point, 4 runs (180 atoms): 490 to 1,133 s each on 16 vCPUs (AMD EPYC, Intel Xeon)."]}